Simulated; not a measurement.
{"formula": "Ho2CoIn8", "space_group": "P4/mmm", "property": "a calculation that gave no result", "of": {"calculation": "the vibrations' shifts with pressure"}, "method": {"name": "the vibrations' shifts with pressure, for the crystal as relaxed in r²SCAN", "program": "our DFT code"}, "notes": ["The remaining notes are on the crystal's structure and ground state.", "Ho is calculated as trivalent, with its 4f electrons held in the core, so their moment and levels are left out. Its PAW file is pslibrary's, regenerated with an added f projector that was set by agreement with VASP."], "caution": "The crystal's structure or ground state is in some doubt; see the notes after the results.", "structure": {"cell": {"a": 4.549, "c": 12.038}, "sites": [["Ho", "2g", 0, 0, 0.307], ["Co", "1a", 0, 0, 0], ["In", "2e", 0, 0.5, 0.5], ["In", "2h", 0.5, 0.5, 0.3065], ["In", "4i", 0, 0.5, 0.1192]], "relaxed_in": "r²SCAN", "starting_structure": "a calculated one from the Materials Project"}, "ground_state": {"method": "r²SCAN", "program": "our DFT code", "energy_above_hull_meV_per_atom": 0, "magnetic_order_without_4f_moments": "antiferromagnetic", "kind_of_order_is_decided_in_this_method": false}, "notes_on_the_results": {"notes": ["No shifts with pressure are given, since the moments end in another state, even with no strain.", "The remaining notes are on the crystal's structure and ground state.", "The magnetic order is undecided, since the lowest states are too close to rank with confidence. Only some starts reach its moments, and DFT often gives such a metal moments that the real one lacks, so this one's may not be real. In the real crystal, ordered 4f spins can induce such weak moments, and set their order."]}, "run_times": {"this_calculation": ["Our DFT code, r²SCAN relaxation in a fixed cell, 11 runs (22 atoms, 168 k-points, spin-polarised): from 67 s (2 steps) to 3.0 min (3 steps) on 16 vCPUs (AMD EPYC), summing to 20 min."]}}